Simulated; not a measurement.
{"formula": "AgAlSe2", "space_group": "I-42d", "property": "the gap in a hybrid that is tuned to an exact condition in this crystal", "method": {"name": "an optimally tuned hybrid, starting from the crystal as relaxed in r²SCAN", "program": "Our DFT code; Quantum ESPRESSO 7.5 and the patched development version 8.0dev_s227 for the tuning; Wannier90 4.0.3", "run_in": "an optimally tuned hybrid with spin–orbit coupling", "in_general": "It is a PBE-based variant of Wing et al.'s hybrid (arXiv:2012.03278). Exact exchange has a share 1/ε∞ at long range. At short range it is tuned until removing an electron from a valence Wannier function costs its level's depth. Elements beyond Ni bring spin–orbit coupling. On 16 simple solids' measured cells, ours missed measured gaps by 0.13 eV on average, 0.4 at worst, allowing for omitted zero-point motion. Quantum ESPRESSO gives the energies, Wannier90 the function, pydefect the images' term and our DFT code the bands. Our own scripts find the share and the function's level and spread, and take spin–orbit coupling and off-mesh edges from a simpler hybrid.", "caveats": ["With r²SCAN's permittivity in place of a hybrid's, this version's gaps lay 0.1 eV under the published method's on average in 16 solids, and 0.3 eV under at most."]}, "notes": ["The crystal as relaxed in r²SCAN was calculated, with no atom moved, in a hybrid based on PBE whose share of exact exchange changes smoothly with the distance between electrons, from one value to another, and is half-way at 1.3 Å. That distance, set by a range parameter of 0.2 per bohr, is held fixed. Quantum ESPRESSO and Wannier90 tuned the share, and our DFT code gave the bands."], "structure": {"cell": {"a": 6, "c": 10.939}, "sites": [["Ag", "4a", 0, 0, 0], ["Al", "4b", 0, 0, 0.5], ["Se", "8d", 0.2876, 0.25, 0.125]], "relaxed_in": "r²SCAN", "starting_structure": "a measured one from the Crystallography Open Database"}, "values": {"band_gap_by_the_optimally_tuned_hybrid_in_eV": 2.89, "excess_of_the_least_direct_gap_over_the_band_gap_by_the_optimally_tuned_hybrid_in_eV": 0, "tuned_share_of_exact_exchange_at_short_range_in_%": 35.5, "spread_of_the_Wannier_function_that_it's_tuned_on_in_Å²": 2.35}, "notes_on_the_results": {"notes": ["At long range the share is 16.4%, the inverse of the electronic permittivity, which by perturbation theory in r²SCAN is 6.10, the mean of the principal values 5.88, 6.20 and 6.20.", "The share at short range was tuned on a Wannier function of the topmost isolated valence bands (11 per formula unit). Of the functions nearest to Se, which make up 78% of the levels near the valence top, it had the highest mean level in a first trial. Its centre is at Se, and its spread is 2.35 Å².", "In exact theory, taking an electron out of the highest filled level costs just that level's depth. A solid's bands are too spread out to show whether a hybrid obeys this, so it is asked of the function. In a cell of 40 atoms, with 0.34 eV added for the hole's periodic images, taking the electron out cost 0.15 eV more than the depth at a share of 27%, and 0.01 eV more than the depth at a share of 35%. A straight line through those gives the tuned share, 35.5%. An error of a tenth in the images' term would move that by 1.9 points.", "Band gap in the tuned hybrid, with spin–orbit coupling: 2.89 eV, direct, at Γ. Without the coupling the band gap is 2.95 eV."]}, "run_times": {"this_calculation": ["Our DFT code, r²SCAN DFPT permittivity and Born charges with their ground state (8 atoms, 75 k-points, 75-point k-mesh for the density and further k-points of its own for the field's response): 45 s on 4 vCPUs (AMD EPYC).", "pydefect, image-charge correction: 2 s on 4 vCPUs (Intel Xeon).", "Our DFT code, PBE-based global hybrid single point with band energies (8 atoms, 75 k-points, bands at 4 k-points): 77 s on 16 vCPUs (Intel Xeon).", "Our DFT code, range-separated hybrid single point (8 atoms, 75 k-points): 18 s on 16 vCPUs (AMD EPYC).", "Our DFT code, r²SCAN+SOC single point with band energies (8 atoms, 32 k-points, with a search for the band edges over many further k-points): 11 s on 16 vCPUs (AMD EPYC).", "Our DFT code, PBE-based global hybrid+SOC single point with band energies (8 atoms, 75 k-points, bands at 1 k-point): 1.9 min on 32 vCPUs (AMD EPYC)."]}}